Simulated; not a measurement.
{"formula": "ZrS2", "space_group": "P-3m1", "property": "thermal expansion", "method": {"name": "the quasi-harmonic approximation to first order (Grüneisen's relation), by finite displacements in r²SCAN+rVV10", "program": "The DFT code for the forces and stresses, with our own scripts for the phonons and their sums", "known_error": "In our test of r²SCAN+rVV10 on four simple layered crystals, none of them a halide, a metal or a magnet, the mean coefficient was up to 15% from the measured one, and an axis's up to a third."}, "notes": ["The phonons are frozen waves at the 13 distinct wavevectors of a superlattice 14.7 Å across, in supercells of up to 12 atoms, with the crystal pulled and pushed by up to 0.8%. The modes that bend and part the layers lie in a small part of the zone, so our own scripts interpolate the force constants to a dense mesh, leaving out the long-range field of any polar mode.", "The modes and the stiffness are kept as at 0 K, so above 300 K a real crystal's coefficient usually rises further than these do.", "The full quasi-harmonic approximation, which lets the crystal soften as it swells, tends to overshoot in insulators. Here the full approximation takes each frequency as a straight line in the strain. In our test on seven cubic crystals, a fifth to a third of its rise over the first-order value came from that simplification.", "The listed modes are at the volume of 0 K, and their Grüneisen parameters are for pressure from all sides. A single mode's is less sure than a group's, above all at a low frequency.", "Left out are defects, melting and other changes of phase, and any anharmonicity beyond the modes' shift with strain.", "A mean coefficient is over the directions, and at one temperature unless a range is named. The bulk moduli are Reuss's bound. Those at 0 and 300 K are the static lattice's at those temperatures' volumes, so they have only the softening that comes from swelling. The modes are grouped by frequency, and their Grüneisen parameters are weighted by heat capacity. Those, the thermal pressures and any compliances are at the volume of 0 K with zero-point motion, and the mean coefficient is the thermal pressure over three times the modulus there.", "Wavevectors q are in the reciprocal axes of the conventional cell.", "The remaining notes are on the crystal's structure and ground state.", "The gap in r²SCAN+rVV10 is typically 20 to 30% too narrow, by our tests."], "caution": "Some of these results are doubtful; see the notes after them.", "structure": {"cell": {"a": 3.674, "c": 5.862}, "sites": [["Zr", "1a", 0, 0, 0], ["S", "2d", "1/3", "2/3", 0.2461]], "relaxed_in": "r²SCAN+rVV10", "starting_structure": "a calculated one from the Materials Project"}, "values": {"mean_linear_expansion_at_300_K_1e-6_per_K": 13.3, "expansion_by_axis_at_300_K_1e-6_per_K": {"a": 9.9, "b": 9.9, "c": 20}, "thermal_pressure_by_axis_at_300_K_MPa_per_K": {"a": 1.8, "b": 1.8, "c": 0.87}, "compliances_at_0_K_per_TPa": {"S11 + S12": 6.05, "S13": -1.4, "S33": 29.2}, "mean_linear_expansion_by_temperature_1e-6_per_K": {"100 K": 9.2, "200 K": 12.3, "300 K": 13.3, "400 K": 13.7, "500 K": 13.9, "700 K": 14.0, "1000 K": null, "1300 K": null}, "mean_linear_expansion_from_300_to_1000_K_1e-6_per_K": null, "fully_quasi_harmonic_expansion_at_300_K_1e-6_per_K": 15.0, "mean_gruneisen_parameter_at_300_K": 0.69, "mean_frequency_by_third_of_the_modes_cm-1": {"lowest": 108, "middle": 234, "highest": 311}, "gruneisen_parameter_by_third_of_the_modes": {"lowest": 1.1, "middle": 0.5, "highest": 0.4}, "part_of_mean_expansion_by_third_of_the_modes_1e-6_per_K": {"lowest": 7.9, "middle": 3.0, "highest": 2.4}, "thermal_pressure_at_300_K_MPa_per_K": 1.1, "zero_point_swelling_percent_of_volume": 0.49, "volume_at_300_K_Å3_per_atom": 23.16, "density_at_300_K_g_per_cm3": 3.71, "static_bulk_modulus_GPa": 29, "bulk_modulus_at_0_K_GPa": 28, "bulk_modulus_at_300_K_GPa": 25, "heat_capacity_at_constant_pressure_at_300_K_J_per_K_mol_atoms": 22.7, "specific_heat_at_300_K_J_per_g_K": 0.438, "calculated_wavevectors": [{"at": "Γ", "modes_as_cm-1_and_gruneisen_parameter": [[163, 0.8], [163, 0.8], [255, 0.34], [255, 0.34], [321, 0.6], [327, 0.24]]}, {"at": "q = (0, 0, 1/4)", "modes_as_cm-1_and_gruneisen_parameter": [[20, 6.1], [20, 6.1], [40, 7.3], [165, 0.9], [165, 0.9], [254, 0.28], [254, 0.28], [318, 0.42], [350, 0.37]]}, {"at": "A", "modes_as_cm-1_and_gruneisen_parameter": [[29, 6.2], [29, 6.2], [57, 7.5], [167, 1.0], [167, 1.0], [253, 0.23], [253, 0.23], [314, 0.26], [352, 0.42]]}, {"at": "q = (1/4, 0, 0)", "modes_as_cm-1_and_gruneisen_parameter": [[51, 2.0], [82, 0.6], [142, 0.5], [187, 0.65], [246, 0.35], [255, 0.42], [297, 0.35], [314, 0.51], [345, 0.25]]}, {"at": "q = (1/4, 0, 1/4)", "modes_as_cm-1_and_gruneisen_parameter": [[58, 3.0], [83, 0.8], [141, 0.5], [190, 0.75], [245, 0.27], [256, 0.45], [294, 0.32], [312, 0.41], [341, 0.29]]}, {"at": "q = (1/4, 0, 1/2)", "modes_as_cm-1_and_gruneisen_parameter": [[61, 3.4], [83, 0.8], [139, 0.3], [189, 0.71], [246, 0.33], [256, 0.44], [302, 0.36], [310, 0.39], [328, 0.25]]}, {"at": "q = (0, 1/4, 1/4)", "modes_as_cm-1_and_gruneisen_parameter": [[53, 2.3], [82, 0.5], [140, 0.4], [187, 0.62], [247, 0.4], [254, 0.38], [305, 0.39], [313, 0.56], [331, 0.15]]}, {"at": "M", "modes_as_cm-1_and_gruneisen_parameter": [[69, 1.4], [108, 1.0], [188, 0.84], [203, 0.46], [240, 0.33], [261, 0.34], [274, 0.58], [325, 0.21], [328, 0.49]]}, {"at": "q = (1/2, 0, 1/4)", "modes_as_cm-1_and_gruneisen_parameter": [[68, 1.2], [107, 1.0], [186, 0.68], [202, 0.39], [242, 0.41], [261, 0.36], [275, 0.61], [324, 0.42], [327, 0.3]]}, {"at": "L", "modes_as_cm-1_and_gruneisen_parameter": [[67, 0.9], [107, 0.9], [184, 0.53], [200, 0.32], [243, 0.48], [261, 0.43], [276, 0.59], [320, 0.4], [328, 0.31]]}, {"at": "q = (1/4, 1/4, 0)", "modes_as_cm-1_and_gruneisen_parameter": [[66, 1.2], [139, 0.4], [187, 0.54], [234, 0.62], [245, 0.41], [246, 0.55], [293, 0.41], [312, 0.48], [323, 0.29]]}, {"at": "q = (1/4, 1/4, 1/4)", "modes_as_cm-1_and_gruneisen_parameter": [[66, 1.2], [141, 0.5], [186, 0.45], [233, 0.58], [244, 0.38], [247, 0.55], [296, 0.49], [311, 0.52], [321, 0.24]]}, {"at": "q = (1/4, 1/4, 1/2)", "modes_as_cm-1_and_gruneisen_parameter": [[66, 1.1], [142, 0.6], [184, 0.35], [232, 0.53], [243, 0.34], [247, 0.59], [300, 0.61], [308, 0.49], [320, 0.21]]}]}, "measured": ["Measured: bulk modulus 32.7 GPa (powder, synchrotron XRD without pressure medium).", "Measured: density 3.87 g/cm³ (hexagonal).", "Measured: density 3.81 g/cm³.", "Measured: heat capacity 68.8 J/(mol K) (298 K).", "Measured: linear thermal expansion coefficient 11.7 10⁻⁶/K (300 to 1273 K)."], "ground_state": {"method": "r²SCAN+rVV10", "program": "dft", "energy_above_hull_meV_per_atom": 0, "magnetic_order": "none"}, "notes_on_the_results": {"notes": ["As a check, a set that samples the zone more coarsely (the 6 distinct wavevectors of a superlattice 11.0 Å across, in supercells of up to 18 atoms) gives a mean coefficient of 13.2 × 10⁻⁶/K and a mean Grüneisen parameter of 0.68. Along an axis the two sets' coefficients differ by up to 0.4 × 10⁻⁶/K.", "By 1000 K its length along an axis has changed by over 1.7%, beyond which this first-order theory isn't trusted. At face value, and if the crystal stays solid, its mean coefficients in 10⁻⁶/K are 14.1 at 1000 K, 14.2 at 1300 K and an average of 13.9 from 300 to 1000 K, none of which is counted as a result.", "In the coarser set of wavevectors, the Grüneisen parameters of the groups of modes differ by up to 0.01, and their mean frequencies by up to 2%.", "No mode at these wavevectors has a negative Grüneisen parameter.", "In DFT the crystal has no imaginary mode at the wavevectors that were calculated for these numbers, at the volume that it has at rest. It is stable throughout the zone in the learned potentials PET-OMAD, PET-MAD and PET-OMat, on structures that the potentials relaxed and DFT didn't.", "A separate calculation of its harmonic spectrum, by frozen waves, found no imaginary mode at its own wavevectors."]}, "run_times": {"this_property": ["The learned potential PET-OMAD, relaxation, and quasi-harmonic phonons in supercells (3-atom unit cell): 29 s on 4 vCPUs (Intel Xeon).", "The learned potential PET-MAD, relaxation, and quasi-harmonic phonons in supercells (3-atom unit cell): 41 s on 4 vCPUs (Intel Xeon).", "The learned potential PET-OMat, relaxation, and quasi-harmonic phonons in supercells (3-atom unit cell): 31 s on 4 vCPUs (Intel Xeon).", "r²SCAN+rVV10 single point, 72 runs: from 5 s (3 atoms, 450 k-points) to 24 s (6 atoms, 200 k-points) on 4 vCPUs, summing to 16 min.", "r²SCAN+rVV10 single point, 160 runs: from 5 s (9 atoms, 126 k-points, 526 eV cutoff) to 16 s (12 atoms, 108 k-points) on 16 vCPUs, summing to 24 min.", "Together these used 7.6 vCPU-hours."]}}